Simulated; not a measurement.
{"formula": "CoGa3", "space_group": "P4_2/mnm", "property": "relaxed structure and ground state", "method": {"name": "PBE+D3", "program": "dft", "in_general": "The crystal is relaxed with density functional theory in a plane-wave PAW code, using PBE+D3, with spin. That is PBE, a GGA functional, with the D3(BJ) correction for dispersion forces. DFT starts from a learned potential's guess (PET-MAD or PET-OMat) where that lies near the starting structure, and from the starting structure too where the guess goes far. A few collinear magnetic orders are tried wherever a moment survives, and the relaxation keeps the starting symmetry unless such an order lowers it. All this is at 0 K, for perfectly ordered crystals, without zero-point energy, spin–orbit coupling or a Hubbard U."}, "structure": {"cell": {"a": 6.199, "c": 6.377}, "sites": [["Co", "4f", 0.154, 0.154, 0], ["Ga", "4c", 0, 0.5, 0], ["Ga", "8j", 0.3484, 0.3484, 0.2544]], "relaxed_in": "PBE+D3", "starting_structure": "a measured one from the Crystallography Open Database", "before_relaxation": {"space_group": "P4_2/mnm", "cell": {"a": 6.23, "c": 6.431}, "sites": [["Co", "4f", 0.1538, 0.1538, 0], ["Ga", "4c", 0, 0.5, 0], ["Ga", "8j", 0.348, 0.348, 0.2546]]}}, "values": {"volume_Å3_per_atom": 15.32, "density_g_per_cm3": 7.27, "formation_energy_eV_per_atom": -0.279, "band_gap_eV": 0.0, "magnetic_order": "none"}, "measured": ["Measured at an unlisted temperature: a = 6.230 Å and c = 6.431 Å (Journal of Solid State Chemistry 164, 100, 2002; COD 1536084). The relaxed volume is 1.8% smaller. In the measured cell, the relaxed fractional coordinates put every atom within 0.01 Å of its measured place."], "notes_on_the_results": {"notes": ["Relaxed CoGa₃: space group P4_2/mnm, 16 atoms in the primitive cell, 15.32 Å³ per atom, 7.27 g/cm³", "Neighbours: Co has 8 Ga (4 at 2.35 and 4 at 2.46 Å) and 1 Co at 2.70 Å. Ga1 has 2 Co at 2.35 Å (180° apart) and 8 Ga (4 at 2.83 and 4 at 2.86 Å). Ga2 has 3 Co (1 at 2.35 and 2 at 2.46 Å) and 5 Ga (1 at 2.66, 2 at 2.83 and 2 at 2.86 Å).", "Formation energy: −0.279 eV per atom, from ferromagnetic hcp Co (space group P6_3/mmc) and α-Ga (space group Cmce).", "Magnetism: no moments. No lower state came from starting with parallel or opposed spins.", "Band gap (PBE+D3): none, so it is a metal. Its electrons could fill whole bands, but these overlap the next by at least 0.70 eV. The density of states at the Fermi level, averaged over about 0.1 eV, is 0.21 per eV per atom."]}, "run_times": {"this_calculation": ["PBE+D3 single point, 10 runs: from 7 s (16 atoms, 128 k-points, light settings) to 75 s (32 atoms, 4×4×4 k-mesh, spin-polarised, light settings) on 4 vCPUs (AMD EPYC), summing to 6.6 min.", "PBE+D3 relaxation (16 atoms, 150 k-points, 7 steps): 33 s on 4 vCPUs (AMD EPYC).", "PBE+D3 single point with band energies, 2 runs (16 atoms, 192 k-points): 14 s (bands at 294 k-points) and 17 s (bands at 100 k-points) on 16 vCPUs.", "PBE+D3 single point with band energies, 2 runs (16 atoms, 192 k-points): 15 s (bands at 17 k-points) and 15 s (bands at 12 k-points) on 4 vCPUs (AMD EPYC).", "s-dftd3, D3 dispersion energies at several volumes (16 atoms): 1 s on 4 vCPUs (AMD EPYC).", "Together these used 39 vCPU-minutes."]}}